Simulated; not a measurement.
{"title": "The residual resistivity of Ru (hcp) with Ge on sites of Ru, 12.0 for each 100 of all its sites", "composition, at.%": {"Ru": 88.0, "Ge": 12.0}, "the perfect crystal": "Ru (hcp), P6_3/mmc (194)", "series": ["The residual resistivity of Ru (hcp) with Ge on sites of Ru", "The residual resistivity of Ru (hcp) with defects, about 12 for each 100 of all the crystal's sites", "The residual resistivity of metals with Ge on sites of the host, about 12 for each 100 of all the crystal's sites"], "method": "The Kubo–Greenwood formula, summed by our own script on the levels and velocities of plane-wave PAW DFT in VASP 6.6.1, in r²SCAN, PBEsol and LDA, all on structures that PBEsol relaxed at 400 eV on 2×2×2 k-points. Each method has one self-consistent run on each cell, on 8 other inequivalent k-points, at 400 eV, with a Gaussian smearing of 0.1 eV and the PBE PAW datasets Ge and Ru. The runs have no spin, and no moments were tried. A periodic cell conducts perfectly by itself, so each one's conductivity, as a mean over directions, was summed with an added scattering rate η of 0.1 to 0.5 eV (a Lorentzian's half width), and fitted to 1/(ρ + aη) + cη. The result is the cells' mean ρ, and the extrapolation is our own. The atoms are at rest, so it leaves out phonons, as well as grain boundaries, surfaces, spin–orbit coupling and localisation beyond the cell.", "structures found by": "Three supercells of different shapes each had 192 Ru sites. In each, 23 random Ru atoms were replaced by Ge. Each cell was shaken and relaxed on the learned potential PET-MAD, and PBEsol then relaxed its atoms and its cell. The disorder is frozen in, and wasn't annealed. We didn't calculate whether the crystal would hold so much, or would hold it in this form, so a real film may instead have other defects, clusters or a second phase.", "our tests": "We compared about 680 of our results with about 3 defects for each 100 sites, in PBEsol, with the dilute limit by another method and program, which they needn't match exactly. In hosts with ample carriers, about 530 defects with no spin gave a median of 0.99 times that limit, with four fifths between 0.78 and 1.22 times, and all between 0.3 and 2.5. Another 70 weak scatterers, whose limit is under 5 µΩ·cm, gave 0.8 to 2.3 times, and 34 that were run with spin 0.2 to 1.9. In semimetals and other hosts with few carriers, 46 gave 0.1 to 3.3 times. That leaves out the cases that we call unresolved and ten whose guests lay in another place, and no larger amount was compared. The functionals share these errors, so their spread is no bound on them.", "lab check": "This method narrowly passed its lab check on crystals. r²SCAN (or PBEsol, for three with moments) was off by a factor of 1.32 on average, where our limit for passing is 1.35, against the measured residual resistivities of 21 crystals with 2 to 26% of vacancies or solutes. It gave 0.6 to 1.3 times the measured value, but 3.5 times for one nitride whose perfect crystal is unstable. It put in the right order all ten pairs that differ only in amount, and whose measured values differ by over 20%. None had interstitials or exchanged atoms, and none was of NiAl, TiN, Ru, Mo, Rh or Ir.", "results": {"r²SCAN": {"the residual resistivity, in µΩ·cm": 78.3, "the same from each cell alone, µΩ·cm": [80.8, 72.7, 81.3], "the same from η of 0.2 to 0.6 eV, µΩ·cm": 78.7, "the same for the perfect crystal, which should give zero, µΩ·cm": 0.3, "states at the Fermi level, per eV and atom": 0.81, "the perfect crystal's states there": 0.83}, "PBEsol": {"the residual resistivity, in µΩ·cm": 77.4, "the same from each cell alone, µΩ·cm": [80.0, 72.0, 80.3], "the same from η of 0.2 to 0.6 eV, µΩ·cm": 77.9, "the same for the perfect crystal, which should give zero, µΩ·cm": 0.3, "states at the Fermi level, per eV and atom": 0.85, "the perfect crystal's states there": 0.85}, "LDA": {"the residual resistivity, in µΩ·cm": 76.6, "the same from each cell alone, µΩ·cm": [79.1, 71.3, 79.5], "the same from η of 0.2 to 0.6 eV, µΩ·cm": 77.1, "the same for the perfect crystal, which should give zero, µΩ·cm": 0.3, "states at the Fermi level, per eV and atom": 0.85, "the perfect crystal's states there": 0.86}}, "the methods' range, as % of their mean": 2, "the resistivity over the number of defects for each 100 of all the sites, µΩ·cm": {"r²SCAN": 6.5, "PBEsol": 6.5, "LDA": 6.4}, "each element's rough share of the states at the Fermi level within the atoms' spheres, in r²SCAN, %": {"Ru": 98, "Ge": 2}, "the relaxed cells, in PBEsol": {"density, g/cm³": 12.1, "the perfect crystal's density, g/cm³": 12.7, "swelling over the perfect crystal with as many sites, % by volume (unsure by 0.5 points or more)": 1.2, "the largest principal strain of any cell against the perfect crystal, at equal volumes, % (unsure by up to 2 points)": 0.6, "rms move of the atoms from their sites, Å": 0.07, "shortest and typical distance from an atom of the first element to the nearest of the second, Å": {"Ge–Ge": [2.71, 2.83], "Ge–Ru": [2.51, 2.59], "Ru–Ru": [2.53, 2.6]}}, "the first cell": {"vectors, Å": [[5.365, -9.326, -8.566], [10.73, 0.022, 8.542], [-5.396, -9.336, 8.558]], "atoms, Å": [["Ge", -0.02, -12.5, 1.15], ["Ge", 4.04, -14.76, 5.33], ["Ge", 5.48, -12.43, 5.34], ["Ge", 3.98, -10.18, 1.0], ["Ge", 3.96, -10.07, 5.44], ["Ge", 3.93, -8.53, 3.2], ["Ge", 2.67, -7.73, 9.63], ["Ge", 8.1, -17.01, 5.21], ["Ge", 6.63, -8.58, -1.01], ["Ge", 5.37, -6.2, 3.2], ["Ge", 5.34, -6.21, 7.43], ["Ge", 9.42, -14.59, 5.29], ["Ge", 7.92, -12.41, 1.05], ["Ge", 6.65, -8.6, -5.47], ["Ge", 10.68, -10.77, 3.27], ["Ge", 10.7, -10.78, 7.37], ["Ge", 8.12, -7.82, -3.26], ["Ge", 6.78, -3.78, 3.18], ["Ge", 10.84, -12.61, 1.07], ["Ge", 10.61, -10.93, -1.07], ["Ge", 6.72, -0.86, 5.21], ["Ge", 12.1, -8.47, -0.91], ["Ge", 1.33, -3.89, -1.09], ["Ru", 1.32, -14.82, 1.06], ["Ru", 2.66, -15.57, 3.18], ["Ru", 1.35, -13.23, 3.26], ["Ru", 0.02, -12.46, 5.34], ["Ru", 1.3, -13.21, 7.5], ["Ru", -1.36, -10.11, 5.35], ["Ru", -0.05, -10.89, 7.48], ["Ru", -2.72, -7.78, 5.34], ["Ru", -1.39, -8.57, 7.48], ["Ru", 2.67, -17.1, 1.01], ["Ru", 4.05, -17.9, 3.16], ["Ru", 5.34, -15.5, 7.47], ["Ru", 2.67, -12.48, 1.04], ["Ru", 3.97, -13.2, 3.15], ["Ru", 2.68, -12.48, 5.38], ["Ru", 4.02, -13.22, 7.53], ["Ru", 1.31, -10.12, 1.07], ["Ru", 2.65, -10.91, 3.21], ["Ru", 1.29, -10.11, 5.36], ["Ru", 2.67, -10.88, 7.5], ["Ru", 1.31, -10.13, 9.59], ["Ru", 2.69, -10.82, 11.69], ["Ru", -0.01, -7.79, 1.07], ["Ru", 1.28, -8.57, 3.21], ["Ru", -0.03, -7.79, 5.33], ["Ru", 1.32, -8.55, 7.45], ["Ru", -0.04, -7.75, 9.59], ["Ru", 1.3, -8.53, 11.65], ["Ru", -1.37, -5.45, 5.35], ["Ru", -0.03, -6.23, 7.49], ["Ru", 4.0, -14.78, 1.08], ["Ru", 5.35, -15.57, 3.21], ["Ru", 2.66, -12.43, -3.21], ["Ru", 4.0, -13.21, -1.1], ["Ru", 6.76, -14.76, 5.35], ["Ru", 8.04, -15.47, 7.55], ["Ru", 5.3, -12.47, 1.05], ["Ru", 6.69, -13.2, 3.2], ["Ru", 6.7, -13.21, 7.53], ["Ru", 5.36, -12.42, 9.62], ["Ru", 6.67, -13.19, 11.76], ["Ru", 4.02, -10.11, -3.21], ["Ru", 5.31, -10.93, -1.13], ["Ru", 5.31, -10.83, 3.19], ["Ru", 5.38, -10.86, 7.56], ["Ru", 4.0, -10.12, 9.6], ["Ru", 5.34, -10.86, 11.74], ["Ru", 2.69, -7.75, -3.21], ["Ru", 3.95, -8.55, -1.11], ["Ru", 2.65, -7.78, 1.06], ["Ru", 2.65, -7.77, 5.37], ["Ru", 3.98, -8.52, 7.52], ["Ru", 4.0, -8.56, 11.72], ["Ru", 9.35, -17.85, 7.44], ["Ru", 1.34, -5.45, 1.09], ["Ru", 2.62, -6.19, 3.21], ["Ru", 1.31, -5.46, 5.33], ["Ru", 2.61, -6.2, 7.43], ["Ru", 6.64, -14.77, 1.05], ["Ru", 8.04, -15.45, 3.14], ["Ru", -0.02, -3.11, 1.09], ["Ru", 1.36, -3.89, 3.17], ["Ru", 5.36, -12.43, -3.24], ["Ru", 6.67, -13.22, -1.13], ["Ru", 9.37, -14.79, 9.63], ["Ru", -0.03, -15.53, 3.22], ["Ru", 8.08, -12.37, 5.33], ["Ru", 9.37, -13.17, 7.52], ["Ru", 8.01, -12.41, 9.64], ["Ru", -1.36, -13.26, 3.25], ["Ru", 6.65, -10.09, 1.09], ["Ru", 7.93, -10.84, 3.24], ["Ru", 6.68, -10.08, 5.35], ["Ru", 7.99, -10.85, 7.51], ["Ru", 6.7, -10.09, 9.65], ["Ru", 8.03, -10.86, 11.74], ["Ru", 6.65, -10.07, 13.89], ["Ru", -2.72, -10.87, 7.44], ["Ru", 5.41, -7.78, -3.21], ["Ru", 5.33, -7.75, 1.08], ["Ru", 6.68, -8.55, 3.2], ["Ru", 5.36, -7.77, 5.38], ["Ru", 6.71, -8.55, 7.48], ["Ru", 5.4, -7.74, 9.66], ["Ru", 6.69, -8.54, 11.76], ["Ru", 5.38, -7.77, 13.88], ["Ru", -4.07, -8.56, 7.51], ["Ru", 4.04, -5.45, -3.18], ["Ru", 5.36, -6.21, -1.08], ["Ru", 4.01, -5.45, 1.04], ["Ru", 4.01, -5.41, 5.3], ["Ru", 4.02, -5.45, 9.6], ["Ru", 5.34, -6.18, 11.72], ["Ru", 10.68, -15.52, 7.46], ["Ru", -2.7, -12.44, 5.32], ["Ru", 4.05, -3.91, -1.08], ["Ru", 2.68, -3.1, 1.08], ["Ru", 3.98, -3.84, 3.18], ["Ru", 2.68, -3.1, 5.35], ["Ru", 3.98, -3.84, 7.48], ["Ru", 9.38, -13.1, 3.08], ["Ru", 1.33, -0.81, 1.0], ["Ru", 2.7, -1.59, 3.18], ["Ru", 6.72, -10.11, -3.28], ["Ru", 7.98, -10.9, -1.12], ["Ru", -0.05, -17.11, 1.02], ["Ru", 10.76, -12.4, 5.31], ["Ru", 1.32, -13.23, -1.08], ["Ru", 9.35, -10.08, 1.07], ["Ru", 9.31, -10.04, 5.32], ["Ru", 9.38, -10.09, 9.63], ["Ru", -0.03, -10.89, 3.24], ["Ru", 9.35, -8.53, -1.09], ["Ru", 8.04, -7.79, 1.11], ["Ru", 9.33, -8.48, 3.21], ["Ru", 8.02, -7.76, 5.34], ["Ru", 9.38, -8.48, 7.49], ["Ru", 8.03, -7.77, 9.63], ["Ru", -1.35, -8.55, 3.21], ["Ru", 1.31, -14.76, 5.36], ["Ru", 8.06, -6.24, -1.04], ["Ru", 6.7, -5.44, 1.03], ["Ru", 8.06, -6.21, 3.2], ["Ru", 6.7, -5.45, 5.34], ["Ru", 8.07, -6.21, 7.48], ["Ru", 6.73, -5.5, 9.63], ["Ru", 8.03, -6.19, 11.76], ["Ru", 12.08, -14.74, 5.33], ["Ru", 2.65, -15.53, -1.08], ["Ru", 5.38, -3.1, 1.02], ["Ru", 5.34, -3.13, 5.31], ["Ru", 6.73, -3.88, 7.44], ["Ru", 12.11, -13.23, 3.22], ["Ru", -1.39, -10.11, 9.61], ["Ru", 5.34, -1.52, 3.14], ["Ru", 9.38, -10.11, -3.23], ["Ru", 12.09, -10.06, 5.3], ["Ru", 2.67, -10.91, -1.11], ["Ru", 10.68, -7.78, 1.11], ["Ru", 12.08, -8.49, 3.21], ["Ru", 10.72, -7.74, 5.34], ["Ru", 1.34, -8.49, -1.08], ["Ru", 9.4, -5.43, 1.05], ["Ru", 10.7, -6.19, 3.18], ["Ru", 9.39, -5.4, 5.32], ["Ru", 10.68, -6.21, 7.47], ["Ru", 9.39, -5.42, 9.62], ["Ru", 0.0, -6.23, 3.21], ["Ru", 2.66, -12.43, 9.58], ["Ru", 9.42, -3.87, 3.18], ["Ru", 8.07, -3.13, 5.36], ["Ru", 9.36, -3.86, 7.48], ["Ru", 8.09, -3.08, 9.6], ["Ru", -1.34, -3.87, 3.22], ["Ru", 7.96, -1.51, 7.45], ["Ru", 12.02, -10.15, 1.1], ["Ru", 13.44, -10.88, 3.18], ["Ru", 5.61, -17.26, 5.44], ["Ru", 13.43, -7.74, 1.11], ["Ru", 3.99, -8.57, -5.35], ["Ru", 6.68, -14.76, 9.63], ["Ru", 13.42, -6.2, 3.21], ["Ru", 12.07, -5.42, 5.29], ["Ru", 2.69, -6.24, -1.07], ["Ru", 10.72, -3.06, 5.29], ["Ru", 4.0, -10.11, 13.88], ["Ru", 10.69, -1.51, 7.47], ["Ru", 14.72, -10.07, 1.03], ["Ru", 5.3, -10.91, -5.37]]}, "run_times": ["relaxations with the learned potential PET-MAD, and not DFT, 4 runs (192 atoms): 36 to 38 s each on 4 vCPUs (AMD EPYC).", "PBEsol relaxation, in VASP, 4 runs (192 atoms): 1,174 to 3,463 s each on 32 vCPUs (AMD EPYC, Intel Xeon).", "r²SCAN single point with optical matrix elements, in VASP, 6 runs (192 atoms): 1,785 to 3,874 s each on 32 vCPUs (AMD EPYC, Intel Xeon).", "PBEsol single point with optical matrix elements, in VASP, 6 runs (192 atoms): 1,512 to 3,964 s each on 32 vCPUs (AMD EPYC, Intel Xeon).", "LDA single point with optical matrix elements, in VASP, 6 runs (192 atoms): 1,753 to 3,692 s each on 32 vCPUs (AMD EPYC)."]}